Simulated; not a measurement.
{"formula": "Sc5Si2S2", "space_group": "Cmce", "property": "magnetic moments under pressure", "method": {"name": "r²SCAN, from cells of slightly less and more volume with the shape and atoms relaxed, at 0 K", "program": "dft", "known_error": "In our tests of r²SCAN on three strongly magnetic metals, the net moment's fall with pressure was within 12% of the measured one in two of them, but three times too small in YFe₂, and in 29 crystals whose d ln m/d ln V was 1 or more, another meta-GGA found no magnetic order in half, and typically differed by a factor of two in the rest."}, "caution": "The crystal's structure or ground state is in some doubt; see the notes after the results.", "structure": {"cell": {"a": 13.319, "b": 6.986, "c": 7.009}, "sites": [["Sc", "4a", 0, 0, 0], ["Sc", "16g", 0.1375, 0.1684, 0.335], ["Si", "8f", 0, 0.1263, 0.6255], ["S", "8d", 0.2009, 0, 0]], "relaxed_in": "r²SCAN", "starting_structure": "a calculated one from the Alexandria database"}, "values": {"log_moment_slope_with_log_volume": 4.59, "hydrostatic_bulk_modulus_GPa": 92.6}, "ground_state": {"method": "r²SCAN", "program": "dft", "energy_above_hull_meV_per_atom": 78, "magnetic_order": "ferromagnetic"}, "notes_on_the_results": {"notes": ["With 2% less and more volume (steps of 0.02 in ln V), and the shape and atoms relaxed, in the same magnetic order, the pressure changes by +1.95 and −1.76 GPa, which is a bulk modulus of 92.6 GPa. Each 1% of volume changes a by 0.27%, b by 0.38% and c by 0.35%.", "The integral of the spin density's size, which is 0.22 μB per atom, changes by −8.22% when squeezed and by +10.16% when stretched, so d ln m/d ln V is 4.59. The net moment changes by −0.151 and +0.188 μB per formula unit.", "The remaining notes are on the crystal's structure and ground state.", "DFT often gives a metal weak moments that the real one lacks, so this one's may not be real."]}, "run_times": {"this_property": ["r²SCAN relaxation in a fixed cell, 6 runs (18 atoms, 300 k-points, spin-polarised): from 39 s (2 steps) to 70 s (4 steps) on 16 vCPUs (AMD EPYC), summing to 5.1 min."]}}